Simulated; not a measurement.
{"formula": "BaGd2O4", "space_group": "Fd-3m", "property": "surface energy and band edges", "of": {"face": "(1 1 1)", "termination": "half a plane of Gd, with Ba at 0.73 Å beneath it as cut"}, "method": {"name": "r²SCAN on a slab, with HSE06 for the band edges that are marked so", "program": "dft", "known_error": "Magnets with a gap are untested, and on ten faces of other crystals ionisation energies were on average 0.8 eV too low in r²SCAN and 0.4 eV off in HSE06, and up to 1.7 and 1.1 too low."}, "notes": ["The slab was started in the crystal's magnetic order, and no other was tried at the face.", "The band edges are the crystal's own, and leave out the face's states in the gap.", "The moments are sizes, for each element's outermost atoms, however deep those lie. Each is within a sphere whose radius is about 0.4 of its atom's shortest bond, so a change in that bond at the face changes the value by that alone.", "The cut leaves half of one plane on each side, and a face that ends in a whole plane can have very different values.", "The cut breaks 6.8 Gd–O (2.34 Å) and 4.5 Ba–O (2.53 Å) bonds per nm², for the two new faces together.", "The slab's atoms weren't shaken in DFT, so any distortion that orders the orbitals at the face may have been missed. In our tests with a U on six faces whose ions have a choice of orbitals, shaking lowered two surface energies, by 12 and 23%.", "The slab is bare and stoichiometric. A learned potential (PET-OMat, with Tb for Gd) chose its cut and starting positions, from which r²SCAN relaxed it, with its middle held. A reconstruction may have been missed.", "The remaining notes are on the crystal's structure and ground state.", "The gap in r²SCAN is typically 20 to 30% too narrow, by our tests.", "r²SCAN can choose the wrong magnetic order, or give one to a crystal that really has none."], "caution": "Some of these results are doubtful; see the notes after them.", "structure": {"origin_choice": 2, "cell": {"a": 10.088}, "sites": [["Ba", "8a", 0.125, 0.125, 0.125], ["Gd", "16d", 0.5, 0.5, 0.5], ["O", "32e", 0.2698, 0.2698, 0.2698]], "relaxed_in": "r²SCAN", "starting_structure": "a calculated one from the Open Quantum Materials Database", "slab": {"atoms": 84, "thickness_A": 17.5, "surface_cell": {"a": 7.13, "b": 12.36, "gamma": 90.0}}}, "values": {"surface_energy_J_per_m2": 1.12, "ionisation_energy_eV": 2.03, "electron_affinity_eV": -1.44, "ionisation_energy_hse06_eV": 2.63, "electron_affinity_hse06_eV": -1.87, "gap_at_face_eV": 0.99, "empty_surface_states_below_conduction_bottom_eV": 2.48, "tensile_surface_stress_averaged_over_directions_N_per_m": 0.0, "outer_atoms_move_out_from_slab_middle_A": {"Gd": -0.24}, "moment_within_spheres_of_topmost_atoms_μB": {"Gd": 6.72}, "their_moment_within_spheres_in_the_crystal_μB": {"Gd": 6.86}}, "ground_state": {"method": "r²SCAN", "program": "dft", "energy_above_hull_meV_per_atom": 28, "magnetic_order": "antiferromagnetic"}, "notes_on_the_results": {"notes": ["The lowest of the face's empty states lies only 1.04 eV under the vacuum level, and so may reach well outside the face.", "The remaining notes are on the crystal's structure and ground state.", "The crystal lies 28 meV per atom above another structure of this formula, one from the Materials Project in space group Pnma."]}, "run_times": {"this_property": ["The learned potential PET-OMat, first guess at the structure, which DFT may not use (14 atoms): 9 s on 4 vCPUs (AMD EPYC).", "The learned potential PET-OMat, screening and relaxations of candidate slabs, 4 runs (at most 96 atoms): from 45 s (1 face) to 3.5 min (7 faces) on 16 vCPUs, summing to 9.3 min.", "r²SCAN single point, 23 runs (spin-polarised): from 18 s (28 atoms, 28 k-points) to 18 min (70 atoms, 48 k-points, cell with vacuum) on 16 vCPUs, summing to 66 min.", "r²SCAN single point, 3 runs (14 atoms, spin-polarised): from 25 s (42 k-points) to 39 s (72 k-points) on 4 vCPUs (AMD EPYC), summing to 92 s.", "r²SCAN single point, 2 runs (84 atoms, spin-polarised, cell with vacuum): 11 min (40 k-points) and 13 min (64 k-points) on 32 vCPUs (AMD EPYC).", "r²SCAN relaxation in a fixed cell, 6 runs (spin-polarised, cell with vacuum): from 1.8 min (56 atoms, 6 k-points, 8 steps) to 7.2 min (84 atoms, 6 k-points, 11 steps) on 16 vCPUs (AMD EPYC), summing to 25 min.", "r²SCAN single point with band energies, 3 runs (spin-polarised, cell with vacuum): from 3.9 min (84 atoms, 12 k-points, bands at 14 k-points) to 11 min (112 atoms, 6 k-points, bands at 17 k-points) on 16 vCPUs (AMD EPYC), summing to 25 min.", "r²SCAN single point with band energies (14 atoms, 3×3×3 k-mesh, bands at 1 k-point, spin-polarised): 14 s on 4 vCPUs (AMD EPYC).", "HSE06 single point with band energies (14 atoms, 3×3×3 k-mesh, bands at 2 k-points, spin-polarised): 29 s on 16 vCPUs (AMD EPYC).", "HSE06 single point, 3 runs (spin-polarised, cell with vacuum): from 4.5 min (84 atoms, 2 k-points) to 6.7 min (56 atoms, 6 k-points) on 16 vCPUs (AMD EPYC), summing to 17 min.", "Together these used 51 vCPU-hours.", "These runs were for 7 cuts of its faces together."]}}